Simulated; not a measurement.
{"formula": "AgBiZrS4", "space_group": "Imma", "property": "surface energy and band edges", "of": {"face": "(1 1 0)", "terminations": ["half a plane of Ag, with S at 1.23 Å beneath it as cut", "half a plane of Ag, with S at 1.23 Å beneath it as cut"]}, "method": {"name": "r²SCAN on a slab, with HSE06 for the band edges that are marked so", "program": "dft", "known_error": "In our tests on ten faces, ionisation energies were on average 0.4 eV off in HSE06 and 0.8 in r²SCAN, and up to 1.1 and 1.7 too low (MgO), and seven faces' affinities 0.3 and 0.4 eV off on average, and up to 0.9 and 1.2; the surface energy is untested."}, "notes": ["The cut leaves half of one plane on each side, and a face that ends in a whole plane can have very different values.", "The cut breaks 3.2 Ag–S (2.56 to 2.57 Å), 3.2 Bi–S (2.78 Å) and 3.2 Zr–S (2.61 Å) bonds per nm², for the two new faces together.", "The slab's two sides end in the same planes, but their atoms may lie differently, so its energy and stress are their means, and any pair of numbers has one for each.", "The slab is bare and stoichiometric. A learned potential (PET-OMat) chose its cut and starting positions, from which r²SCAN relaxed it, with its middle held. A reconstruction may have been missed.", "The remaining notes are on the crystal's structure and ground state.", "r²SCAN puts Cu's and Ag's filled d levels too high, so such a compound's gap is typically 0.6 to 1.1 eV too narrow, and can close."], "caution": "Some of these results are doubtful; see the notes after them.", "values": {"mean_surface_energy_J_per_m2": 0.35, "ionisation_energy_eV": [5.43, 5.45], "electron_affinity_eV": [4.51, 4.53], "ionisation_energy_hse06_eV": [5.67, 5.69], "electron_affinity_hse06_eV": [4.31, 4.33], "mean_tensile_surface_stress_averaged_over_directions_N_per_m": 0.0, "outer_atoms_move_out_from_slab_middle_A": [{"Ag": -1.18}, {"Ag": -1.21}]}, "structure": {"cell": {"a": 7.638, "b": 7.91, "c": 11.264}, "sites": [["Ag", "4e", 0, 0.25, 0.6313], ["Bi", "4a", 0, 0, 0], ["Zr", "4c", 0.25, 0.25, 0.25], ["S", "8h", 0, 0.0256, 0.2476], ["S", "8i", 0.2458, 0.25, 0.477]], "relaxed_in": "r²SCAN", "starting_structure": "a calculated one from the Alexandria database", "slab": {"atoms": 84, "thickness_A": 16.5, "surface_cell": {"a": 7.87, "b": 15.74, "gamma": 88.6}}}, "ground_state": {"method": "r²SCAN", "program": "dft", "energy_above_hull_meV_per_atom": 0, "magnetic_order": "none"}, "notes_on_the_results": {"notes": ["Relaxing forms new Ag–S bonds of 2.75 Å in place of severed ones.", "It moves Ag atoms by up to 2.1 Å, so the values are of a face that has rearranged, and may no longer end as it was cut.", "The surface energy isn't converged with thickness: a thinner slab gives 0.43 J/m².", "The surface stress isn't converged with thickness: a thinner slab gives -0.3 N/m.", "The values leave out spin–orbit coupling, which takes the crystal's gap from 0.92 to 0.88 eV, and can move both band edges.", "Another cut of this face, which the learned potential puts about as low or lower, wasn't calculated to the end or failed a check."]}, "run_times": {"this_property": ["The learned potential PET-OMat, first guess at the structure, which DFT may not use (14 atoms): 10 s on 4 vCPUs (AMD EPYC).", "The learned potential PET-OMat, screening and relaxations of candidate slabs, 3 runs (at most 128 atoms): from 66 s (1 face) to 11 min (12 faces) on 16 vCPUs, summing to 14 min.", "r²SCAN relaxation in a fixed cell, 6 runs (6 k-points, cell with vacuum): from 1.9 min (56 atoms, 6 steps) to 7.4 min (84 atoms, 11 steps) on 16 vCPUs (Intel Xeon), summing to 19 min.", "r²SCAN single point, 12 runs: from 18 s (28 atoms, 30 k-points) to 2.0 min (42 atoms, 49 k-points, cell with vacuum) on 16 vCPUs, summing to 9.8 min.", "r²SCAN single point, 5 runs: from 25 s (14 atoms, 45 k-points) to 1.9 min (42 atoms, 6 k-points, cell with vacuum) on 4 vCPUs (Intel Xeon), summing to 5.0 min.", "r²SCAN single point with band energies, 3 runs (6 k-points, cell with vacuum): from 2.4 min to 7.1 min (both of those: 84 atoms, bands at 17 k-points) on 16 vCPUs (Intel Xeon), summing to 12 min.", "r²SCAN single point with band energies, 2 runs (14 atoms, bands at 1 k-point): 16 s (3×3×3 k-mesh) and 20 s (48 k-points) on 4 vCPUs (Intel Xeon).", "HSE06 single point with band energies (14 atoms, 48 k-points, bands at 1 k-point): 35 s on 16 vCPUs (AMD EPYC).", "HSE06 single point, 3 runs (cell with vacuum): from 91 s to 1.8 min (both of those: 56 atoms, 2 k-points) on 16 vCPUs (Intel Xeon), summing to 5.1 min.", "Together these used 17 vCPU-hours.", "These runs were for 4 cuts of its faces together."]}}